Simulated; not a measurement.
{"formula": "Hf2TiPd4P4", "space_group": "Pm", "property": "orbital make-up of the electronic states", "method": {"name": "r²SCAN, with Löwdin's projections of the states", "program": "our DFT code", "known_error": "In our tests on 61 crystals, our DFT code and VASP agreed within 0.05 eV on a centre and 1 point on a share nine times in ten, but another choice of orbitals often changes a share by 10 to 60% of itself, and typically moves a centre by 0.1 eV, or by 0.3 for an early metal's d and 0.7 for a metal's p."}, "notes": ["Our DFT code projects the states on free atoms' orbitals, made orthogonal by Löwdin's method, and our own script averages over energy, so counts and shares are approximate.", "A shell's centre is the mean energy of the middle 80% of its filled states, over all its element's atoms, and its marks are the means around their 10% and 90% points. Its count includes its share of the bonds, so a formally empty shell has one too.", "Energies are from the Fermi level, and states are counted down to −12 eV, or −17 for Hf 5d, Ti 3d and P 3p. A shell may have gaps between its marks, so its centre is a mean and needn't be a level. Weight in a distant band can pull a mark far out, and the centre too.", "Densities of states are of both spins, and are converged to about 5%, except beside narrow peaks and in dips. Those at the Fermi level are averaged over about 0.1 eV, so beside a steep edge they take in its tail.", "The rest of the states lies in shells that aren't named, such as most elements' outer s, or in no orbital, as between the atoms. Most metals' empty p shells aren't projected on, so their neighbours' counts and shares take in part of that weight.", "These states are calculated without spin–orbit coupling, which would split Hf 5d."], "values": {"filled_shells": {"Hf 5d": {"electrons_per_atom": 3.1, "centre_eV": -3.5, "lower_mark_eV": null, "upper_mark_eV": -0.9}, "Ti 3d": {"electrons_per_atom": 2.9, "centre_eV": -2.41, "lower_mark_eV": -6.5, "upper_mark_eV": -0.6}, "Pd 4d": {"electrons_per_atom": 9.2, "centre_eV": -4.08, "lower_mark_eV": -6.2, "upper_mark_eV": -1.8}, "P 3p": {"electrons_per_atom": 3.8, "centre_eV": -4.43, "lower_mark_eV": -6.8, "upper_mark_eV": -1.2}}, "states_at_the_fermi_level_per_eV_per_atom": 0.1, "mean_states_per_eV_per_atom_in_ranges_from_the_fermi_level": {"−1.5 to 0 eV": 0.46, "−0.3 to 0 eV": 0.12, "0 to 0.3 eV": 0.21, "0 to 1.5 eV": 0.54}, "shares_at_the_fermi_level_percent": {"Ti 3d": 30, "Hf 5d": 23, "Pd 4d": 21, "P 3p": 20, "the rest": 6}, "states_at_the_fermi_level_per_eV_per_atom_of_its_element": {"Hf 5d": 0.13, "Ti 3d": 0.34, "Pd 4d": 0.058, "P 3p": 0.057}}, "structure": {"cell": {"a": 6.364, "b": 3.747, "c": 7.43, "beta": 91.13}, "sites": [["Hf", "1a", 0, 0, 0], ["Hf", "1b", 0.0768, 0.5, 0.3714], ["Ti", "1a", 0.501, 0, 0.859], ["Pd", "1a", 0.3953, 0, 0.257], ["Pd", "1a", 0.8874, 0, 0.6236], ["Pd", "1b", 0.1815, 0.5, 0.7448], ["Pd", "1b", 0.6823, 0.5, 0.124], ["P", "1a", 0.312, 0, 0.5682], ["P", "1a", 0.794, 0, 0.309], ["P", "1b", 0.2929, 0.5, 0.0563], ["P", "1b", 0.7648, 0.5, 0.8076]], "relaxed_in": "r²SCAN", "starting_structure": "a calculated one from the Open Quantum Materials Database"}, "ground_state": {"method": "r²SCAN", "program": "our DFT code", "energy_above_hull_meV_per_atom": 19, "magnetic_order": "none"}, "notes_on_the_results": {"notes": ["Part of Hf 5d lies far down, among the s bands, which pull its lower mark down to −8.8 eV, so that isn't given as a value.", "Within 1.5 eV of the Fermi level the density of states, per eV and atom and averaged over about 0.1 eV, is highest (0.82) at +1.25 eV. Within 1.5 eV of the Fermi level it is lowest (0.087) at −0.05 eV."]}, "run_times": {"this_property": ["Our DFT code, r²SCAN single point with density of states (11 atoms, 300 k-points, 1,782-point k-mesh for the density of states): 94 s on 16 vCPUs (AMD EPYC)."]}}